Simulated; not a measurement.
{"molecule": "MoCp(allyl)(CO)", "what": "How (allyl)(carbonyl)(cyclopentadienyl)molybdenum ionises, takes up an electron and breaks into ions, in the gas", "formula": "C9H10MoO", "ligands": {"Cp": "cyclopentadienyl", "allyl": "allyl", "CO": "carbonyl"}, "about": "Each species is calculated as one molecule in vacuum, in its lowest form found. Molecules are chosen to fill series, and some have never been made.", "series": ["The ions of MoCp(CO)X, in the gas", "The ions of MoCp(allyl)(CO)ₙ, in the gas", "Ions by the loss of Cp from MoCp(CO)X, in the gas", "Ions by the loss of Cp from MoCp(allyl)(CO)ₙ, in the gas", "Ions by the loss of X from MoCp(CO)X, in the gas", "Ions by the loss of allyl from MoCp(allyl)(CO)ₙ, in the gas", "Ions by the loss of CO from MoCp(CO)X, in the gas"], "method": {"program": "PySCF 2.15.1, with density fitting. Our own code converges most of its orbitals, by direct minimisation, moves the atoms, and does some of its sums in a faster order.", "structures": "Relaxed in ωB97X-D3(BJ) and def2-TZVP (def2-SVP on C and H past 12 atoms), with core potentials beyond Kr, and with diffuse s and p functions for an anion. Differences of its forces gave the harmonic vibrations. Hirshfeld's charges and spins rest on spherical, spin-restricted Hartree–Fock atoms in their ground configurations, with fractional fillings.", "search": "A neutral's shapes, conformers and spins were searched with the learned potential OrbMol-v2, and then with DFT. Each ion was relaxed in its likely spins, first in def2-SVP, from the neutral's structure, from forms that the potential proposed and, with up to 8 atoms, from stretched and bent ones. It's the lowest form that any start reached, even if its bonds changed. Other isomers weren't searched for, and may lie lower.", "energies": "Differences of single points on those structures, with all electrons and scalar relativity (X2C), in x2c-TZVPPall with diffuse s, p and d functions (on H, x2c-TZVPall with a diffuse s). Each electronic state is the lowest found in ωB97X-D3(BJ), and the other methods start from it. Open shells are unrestricted, and so is a singlet where that was found to lower it. The main method is ωB97M-V, whose VV10 term is added after convergence, and B2GP-PLYP is a double hybrid. Each species has the spin that is lowest in ωB97M-V, unless all three other functionals put another lower. PBE0, and r²SCAN more so, tend to spread a hole or an extra electron too widely, which makes such ions too stable. An anion counts only if it holds its electron, in ωB97M-V and at its own structure, since the energy of one that doesn't depends on the basis.", "shared_terms": "Every method's value includes the same spin–orbit shift, from two-component X2C with Boettger's screening, in a split-valence basis, with 30% exact and 70% non-collinear Slater exchange, whose spin part is scaled where a transition metal's spin would otherwise change. In tests that scaling itself lowered a state by up to 0.14 eV (2% of an ionisation energy), and which states had it isn't recorded. The shift can also miss much of a degenerate level's lowering, which matters most in small radicals of heavy metals. Adiabatic values and thresholds are for 0 K, with the same unscaled zero-point energies. Vertical ones have none. An affinity is positive where the anion lies below the neutral.", "neutrals_whose_search_was_refined_in_PBE0-D3(BJ)_in_dft": ["MoCp(allyl)(CO)", "Cp", "allyl", "CO"]}, "checks_against_measurements": ["On 24 measured vertical ionisation energies of transition metals' compounds (d⁰ and d¹⁰ halides and oxides, metallocenes and two carbonyls), ωB97M-V is off by a mean of 0.22 eV (2.3%), which passes the limit of 5% that was set beforehand, as do its trends. It had no case like this one, so this counts as unchecked.", "On 23 measured adiabatic ionisation energies of transition metals' compounds (small oxides, carbonyls, Cp compounds and three monofluorides), ωB97M-V is off by a mean of 0.22 eV (2.9%), which passes the limit of 5% that was set beforehand, as do its trends. It had no case like this one, so this counts as unchecked.", "On 36 measured adiabatic electron affinities of transition metals' compounds (mostly oxides and carbonyls, with only two halides), ωB97M-V is off by a mean of 0.20 eV (9.8%), which passes the limit of 12% that was set beforehand, as do its trends. It had no case like this one, so this counts as unchecked.", "On 14 measured vertical detachment energies (two thirds of them of metal halides' closed-shell anions), ωB97M-V is off by a mean of 0.13 eV (2.7%), but that is too few to judge. It gave no value for 1 more. Its mean signed error is -2.0%, and its largest is 0.22 eV. Its differences between related molecules are 17% off, and 5 of the 5 that are clearly not zero have the right sign. The other methods' mean errors are PBE0-D3(BJ) 11.1% on 14, r²SCAN-D4 15.0% on 14, B2GP-PLYP-D3(BJ) 5.4% on 14, CCSD(T) 1.2% on 14.", "On 16 measured thresholds of dissociative ionisation (of halomethanes, three hydrides and three carbonyls), ωB97M-V is off by a mean of 0.25 eV (2.1%), which passes the limit of 3% that was set beforehand, as do its trends. It had no case like this one, so this counts as unchecked.", "Vertical affinities and the other thresholds have no check of their own."], "check_of_the_search": "120 of these molecules, of up to 25 atoms, were drawn at random and calculated again from other starts, with twice the search. Of 63 main-group ones, 59 kept their ionisation energies and adiabatic affinity within 0.05 eV (about 0.5% of an ionisation energy), and in 1 a value changed by over 0.2 eV or only one search found the ion. Of 57 with a transition metal, 54 kept their ionisation energies and adiabatic affinity within 0.05 eV (about 0.5% of an ionisation energy), and in none a value changed by over 0.2 eV or only one search found the ion.", "check_in_a_second_code": "Psi4 1.11 repeated ωB97M-V's single points for 56 small molecules drawn at random, from its own first guess and with no search for the electronic state. Of 99 adiabatic ionisation energies and affinities, 88 agree within 0.02 eV (about 0.2% of an ionisation energy, or 1% of an affinity), and 9 differ by over 0.1 eV. In 8 of those Psi4's total energies are the higher, as they would be if it stopped in a higher state. The median difference is 0.3 meV. ", "doubts": ["Some of these results are doubtful; see the notes after them."], "ionisation": {"vertical_ionisation_energy": {"eV": {"ωB97M-V": 6.86, "PBE0-D3(BJ)": 6.84, "r²SCAN-D4": 6.85, "B2GP-PLYP-D3(BJ)": 6.97}, "agreement": "They agree on its sign, and span 0.13 eV (2% of ωB97M-V's).", "of_which_eV": {"spin–orbit": 0.0}}, "adiabatic_ionisation_energy": {"eV": {"ωB97M-V": 6.22, "PBE0-D3(BJ)": 6.23, "r²SCAN-D4": 6.27, "B2GP-PLYP-D3(BJ)": 6.36}, "agreement": "They agree on its sign, and span 0.14 eV (2% of ωB97M-V's).", "of_which_eV": {"zero-point": 0.01, "spin–orbit": 0.0}}, "the_ion's_relaxation_from_the_neutral's_structure_in_ωB97M-V_eV": -0.64, "the_orbital_that_is_emptied_in_ωB97M-V": {"percent_on": {"Mo 4d": 73, "C 2p": 14, "O 2p": 7}, "rms_radius_Å": 1.6, "without_that_electron_it_is_a": "doublet"}}, "attachment": {"vertical_electron_affinity": {"eV": {"ωB97M-V": 0.86, "PBE0-D3(BJ)": 0.96, "r²SCAN-D4": 1.03, "B2GP-PLYP-D3(BJ)": 1.01}, "agreement": "They agree on its sign, and span 0.17 eV (20% of ωB97M-V's).", "of_which_eV": {"spin–orbit": 0.0}}, "adiabatic_electron_affinity": {"eV": {"ωB97M-V": 1.24, "PBE0-D3(BJ)": 1.31, "r²SCAN-D4": 1.4, "B2GP-PLYP-D3(BJ)": 1.34}, "agreement": "They agree on its sign, and span 0.16 eV (13% of ωB97M-V's).", "of_which_eV": {"zero-point": 0.1, "spin–orbit": 0.0}}, "anion's_vertical_detachment_energy": {"eV": {"ωB97M-V": 1.56, "PBE0-D3(BJ)": 1.59, "r²SCAN-D4": 1.64, "B2GP-PLYP-D3(BJ)": 1.79}, "agreement": "They agree on its sign, and span 0.23 eV (15% of ωB97M-V's).", "of_which_eV": {"spin–orbit": 0.0}}, "the_ion's_relaxation_from_the_neutral's_structure_in_ωB97M-V_eV": -0.27, "the_extra_electron's_orbital_in_the_relaxed_anion_in_ωB97M-V": {"percent_on": {"Mo 4d": 58, "C 2p": 25, "O 2p": 14}, "rms_radius_Å": 1.8, "without_that_electron_it_is_a": "triplet"}}, "breaking": {"a_threshold_is": "The least energy that an electron has to bring, for two parts at rest in their lowest forms. An ion can appear later than that, since no barrier or rate of breaking is calculated, and attachment happens only at the molecule's resonances, which aren't calculated either. A negative threshold means that the step gives out energy. To break a bond into neutrals or an ion pair, an electron usually has to excite the molecule first, which can take several eV more than the energy given. Only the breaks that are listed were calculated, and another, such as one within a ligand or the loss of H2 or HX, may need less.", "breaks": [{"parts": [{"species": "Mo(allyl)(CO)", "name": "(allyl)(carbonyl)molybdenum", "spins": {"Mo(allyl)(CO)": "doublet", "Mo(allyl)(CO)⁺": "quintet", "Mo(allyl)(CO)⁻": "triplet"}, "in_ωB97M-V_eV": {"adiabatic ionisation energy": 6.28, "adiabatic electron affinity": 0.81}}, {"species": "Cp", "name": "cyclopentadienyl radical", "spins": {"Cp": "doublet", "Cp⁺": "triplet", "Cp⁻": "singlet"}, "in_ωB97M-V_eV": {"adiabatic ionisation energy": 8.32, "adiabatic electron affinity": 1.78}}], "thresholds": [{"bond dissociation energy at 0 K": "MoCp(allyl)(CO) → Mo(allyl)(CO) + Cp", "eV": {"ωB97M-V": 4.62, "PBE0-D3(BJ)": 4.42, "r²SCAN-D4": 4.29, "B2GP-PLYP-D3(BJ)": 4.83}, "agreement": "They agree on its sign, and span 0.54 eV (12% of ωB97M-V's).", "of_which_eV": {"zero-point": -0.23, "spin–orbit": 0.0}}, {"dissociative ionisation": "e⁻ + MoCp(allyl)(CO) → Mo(allyl)(CO)⁺ + Cp + 2 e⁻", "eV": {"ωB97M-V": 10.9, "PBE0-D3(BJ)": 10.93, "r²SCAN-D4": 10.96, "B2GP-PLYP-D3(BJ)": 11.5}, "agreement": "They agree on its sign, and span 0.60 eV (6% of ωB97M-V's).", "of_which_eV": {"zero-point": -0.24, "spin–orbit": 0.0}, "dissociation_energy_of_MoCp(allyl)(CO)⁺_into_these_in_ωB97M-V_eV": 4.68}, {"dissociative ionisation": "e⁻ + MoCp(allyl)(CO) → Mo(allyl)(CO) + Cp⁺ + 2 e⁻", "eV": {"ωB97M-V": 12.94, "PBE0-D3(BJ)": 12.67, "r²SCAN-D4": 12.49, "B2GP-PLYP-D3(BJ)": 13.01}, "agreement": "They agree on its sign, and span 0.52 eV (4% of ωB97M-V's).", "of_which_eV": {"zero-point": -0.15, "spin–orbit": 0.0}, "dissociation_energy_of_MoCp(allyl)(CO)⁺_into_these_in_ωB97M-V_eV": 6.71}, {"dissociative attachment": "e⁻ + MoCp(allyl)(CO) → Mo(allyl)(CO)⁻ + Cp", "eV": {"ωB97M-V": 3.81, "PBE0-D3(BJ)": 3.49, "r²SCAN-D4": 3.29, "B2GP-PLYP-D3(BJ)": 3.92}, "agreement": "They agree on its sign, and span 0.63 eV (17% of ωB97M-V's).", "of_which_eV": {"zero-point": -0.26, "spin–orbit": 0.0}, "dissociation_energy_of_MoCp(allyl)(CO)⁻_into_these_in_ωB97M-V_eV": 5.05}, {"dissociative attachment": "e⁻ + MoCp(allyl)(CO) → Mo(allyl)(CO) + Cp⁻", "eV": {"ωB97M-V": 2.84, "PBE0-D3(BJ)": 2.69, "r²SCAN-D4": 2.61, "B2GP-PLYP-D3(BJ)": 2.99}, "agreement": "They agree on its sign, and span 0.38 eV (13% of ωB97M-V's).", "of_which_eV": {"zero-point": -0.23, "spin–orbit": 0.0}, "dissociation_energy_of_MoCp(allyl)(CO)⁻_into_these_in_ωB97M-V_eV": 4.07}, {"ion pair": "e⁻ + MoCp(allyl)(CO) → Mo(allyl)(CO)⁺ + Cp⁻ + e⁻", "eV": {"ωB97M-V": 9.12, "PBE0-D3(BJ)": 9.2, "r²SCAN-D4": 9.27, "B2GP-PLYP-D3(BJ)": 9.66}, "agreement": "They agree on its sign, and span 0.54 eV (6% of ωB97M-V's).", "of_which_eV": {"zero-point": -0.24, "spin–orbit": 0.0}}]}, {"parts": [{"species": "MoCp(CO)", "name": "carbonyl(cyclopentadienyl)molybdenum", "spins": {"MoCp(CO)": "doublet", "MoCp(CO)⁺": "triplet", "MoCp(CO)⁻": "quintet"}, "in_ωB97M-V_eV": {"adiabatic ionisation energy": 6.35, "adiabatic electron affinity": 0.77}}, {"species": "allyl", "name": "allyl radical", "spins": {"allyl": "doublet", "allyl⁺": "singlet", "allyl⁻": "singlet"}, "in_ωB97M-V_eV": {"adiabatic ionisation energy": 8.01, "adiabatic electron affinity": 0.49}}], "thresholds": [{"bond dissociation energy at 0 K": "MoCp(allyl)(CO) → MoCp(CO) + allyl", "eV": {"ωB97M-V": 3.42, "PBE0-D3(BJ)": 3.31, "r²SCAN-D4": 3.24, "B2GP-PLYP-D3(BJ)": 3.62}, "agreement": "They agree on its sign, and span 0.38 eV (11% of ωB97M-V's).", "of_which_eV": {"zero-point": -0.16, "spin–orbit": -0.01}}, {"dissociative ionisation": "e⁻ + MoCp(allyl)(CO) → MoCp(CO)⁺ + allyl + 2 e⁻", "eV": {"ωB97M-V": 9.77, "PBE0-D3(BJ)": 9.72, "r²SCAN-D4": 9.69, "B2GP-PLYP-D3(BJ)": 10.11}, "agreement": "They agree on its sign, and span 0.42 eV (4% of ωB97M-V's).", "of_which_eV": {"zero-point": -0.16, "spin–orbit": 0.0}, "dissociation_energy_of_MoCp(allyl)(CO)⁺_into_these_in_ωB97M-V_eV": 3.55}, {"dissociative ionisation": "e⁻ + MoCp(allyl)(CO) → MoCp(CO) + allyl⁺ + 2 e⁻", "eV": {"ωB97M-V": 11.43, "PBE0-D3(BJ)": 11.49, "r²SCAN-D4": 11.55, "B2GP-PLYP-D3(BJ)": 11.6}, "agreement": "They agree on its sign, and span 0.17 eV (1% of ωB97M-V's).", "of_which_eV": {"zero-point": -0.1, "spin–orbit": -0.01}, "dissociation_energy_of_MoCp(allyl)(CO)⁺_into_these_in_ωB97M-V_eV": 5.21}, {"dissociative attachment": "e⁻ + MoCp(allyl)(CO) → MoCp(CO)⁻ + allyl", "eV": {"ωB97M-V": 2.65, "PBE0-D3(BJ)": 2.53, "r²SCAN-D4": 2.34, "B2GP-PLYP-D3(BJ)": 2.98}, "agreement": "They agree on its sign, and span 0.64 eV (24% of ωB97M-V's).", "of_which_eV": {"zero-point": -0.23, "spin–orbit": 0.0}, "dissociation_energy_of_MoCp(allyl)(CO)⁻_into_these_in_ωB97M-V_eV": 3.89}, {"dissociative attachment": "e⁻ + MoCp(allyl)(CO) → MoCp(CO) + allyl⁻", "eV": {"ωB97M-V": 2.93, "PBE0-D3(BJ)": 2.91, "r²SCAN-D4": 2.9, "B2GP-PLYP-D3(BJ)": 3.16}, "agreement": "They agree on its sign, and span 0.26 eV (9% of ωB97M-V's).", "of_which_eV": {"zero-point": -0.24, "spin–orbit": -0.01}, "dissociation_energy_of_MoCp(allyl)(CO)⁻_into_these_in_ωB97M-V_eV": 4.17}, {"ion pair": "e⁻ + MoCp(allyl)(CO) → MoCp(CO)⁺ + allyl⁻ + e⁻", "eV": {"ωB97M-V": 9.29, "PBE0-D3(BJ)": 9.32, "r²SCAN-D4": 9.35, "B2GP-PLYP-D3(BJ)": 9.64}, "agreement": "They agree on its sign, and span 0.35 eV (4% of ωB97M-V's).", "of_which_eV": {"zero-point": -0.23, "spin–orbit": 0.0}}]}, {"parts": [{"species": "MoCp(allyl)", "name": "(allyl)(cyclopentadienyl)molybdenum", "spins": {"MoCp(allyl)": "triplet", "MoCp(allyl)⁺": "quartet", "MoCp(allyl)⁻": "doublet"}, "in_ωB97M-V_eV": {"adiabatic ionisation energy": 6.04, "adiabatic electron affinity": 0.68}}, {"species": "CO", "name": "carbon monoxide", "spins": {"CO": "singlet", "CO⁺": "doublet"}, "in_ωB97M-V_eV": {"adiabatic ionisation energy": 14.21}, "notes": ["No form of CO⁻ was found that holds its electron and lies less than 1 eV above CO, in ωB97X-D3(BJ) and without zero-point energy."]}], "thresholds": [{"bond dissociation energy at 0 K": "MoCp(allyl)(CO) → MoCp(allyl) + CO", "eV": {"ωB97M-V": 1.7, "PBE0-D3(BJ)": 2.04, "r²SCAN-D4": 2.2, "B2GP-PLYP-D3(BJ)": 2.22}, "agreement": "They agree on its sign, and span 0.52 eV (31% of ωB97M-V's).", "of_which_eV": {"zero-point": -0.15, "spin–orbit": 0.0}}, {"dissociative ionisation": "e⁻ + MoCp(allyl)(CO) → MoCp(allyl)⁺ + CO + 2 e⁻", "eV": {"ωB97M-V": 7.74, "PBE0-D3(BJ)": 7.98, "r²SCAN-D4": 8.11, "B2GP-PLYP-D3(BJ)": 8.28}, "agreement": "They agree on its sign, and span 0.54 eV (7% of ωB97M-V's).", "of_which_eV": {"zero-point": -0.14, "spin–orbit": 0.0}, "dissociation_energy_of_MoCp(allyl)(CO)⁺_into_these_in_ωB97M-V_eV": 1.52}, {"dissociative ionisation": "e⁻ + MoCp(allyl)(CO) → MoCp(allyl) + CO⁺ + 2 e⁻", "eV": {"ωB97M-V": 15.92, "PBE0-D3(BJ)": 16.02, "r²SCAN-D4": 16.03, "B2GP-PLYP-D3(BJ)": 16.25}, "agreement": "They agree on its sign, and span 0.33 eV (2% of ωB97M-V's).", "of_which_eV": {"zero-point": -0.14, "spin–orbit": 0.0}, "dissociation_energy_of_MoCp(allyl)(CO)⁺_into_these_in_ωB97M-V_eV": 9.69}, {"dissociative attachment": "e⁻ + MoCp(allyl)(CO) → MoCp(allyl)⁻ + CO", "eV": {"ωB97M-V": 1.03, "PBE0-D3(BJ)": 1.31, "r²SCAN-D4": 1.37, "B2GP-PLYP-D3(BJ)": 1.27}, "agreement": "They agree on its sign, and span 0.34 eV (33% of ωB97M-V's).", "of_which_eV": {"zero-point": -0.25, "spin–orbit": 0.0}, "dissociation_energy_of_MoCp(allyl)(CO)⁻_into_these_in_ωB97M-V_eV": 2.26}, {"ion pair": "e⁻ + MoCp(allyl)(CO) → MoCp(allyl)⁻ + CO⁺ + e⁻", "eV": {"ωB97M-V": 15.24, "PBE0-D3(BJ)": 15.29, "r²SCAN-D4": 15.2, "B2GP-PLYP-D3(BJ)": 15.3}, "agreement": "They agree on its sign, and span 0.10 eV (1% of ωB97M-V's).", "of_which_eV": {"zero-point": -0.24, "spin–orbit": 0.0}}]}], "notes": ["In ωB97M-V the lowest dissociative ionisation here is e⁻ + MoCp(allyl)(CO) → MoCp(allyl)⁺ + CO + 2 e⁻, at 7.74 eV. It's the lowest in the other methods too.", "In ωB97M-V the lowest dissociative attachment here is e⁻ + MoCp(allyl)(CO) → MoCp(allyl)⁻ + CO, at 1.03 eV. It's the lowest in the other methods too."]}, "structures": [{"species": "MoCp(allyl)(CO)", "spin": "singlet", "spins_relaxed": ["singlet", "triplet"], "electronic_energies_of_other_low_spins_over_this_one_eV": {"triplet": {"ωB97M-V": 0.12, "PBE0-D3(BJ)": 0.11, "r²SCAN-D4": 0.11, "B2GP-PLYP-D3(BJ)": 0.29}}, "in_ωB97X-D3(BJ)": {"parts": [{"part": "Mo", "count": 1, "Hirshfeld_charge_e": 0.43}, {"part": "Cp", "count": 1, "distances_Å": {"Mo–C": [2.248, 2.281, 2.296, 2.356, 2.373]}, "Hirshfeld_charge_e": -0.06}, {"part": "allyl", "count": 1, "distances_Å": {"Mo–C": [2.176, 2.203, 2.209]}, "Hirshfeld_charge_e": -0.24}, {"part": "CO", "count": 1, "distances_Å": {"Mo–C": 1.961}, "Hirshfeld_charge_e": -0.14}], "angles_degrees": {"C–Mo–Cp": [119], "C–Mo–allyl": [95], "Cp–Mo–allyl": [134]}, "zero_point_energy_eV": 4.501, "atoms_Å": "Mo 0.000 0.000 0.000; C 0.638 0.570 -2.213; C 1.578 -0.363 -1.711; C 2.217 0.194 -0.566; C 1.646 1.492 -0.346; C 0.659 1.709 -1.360; H -0.006 0.427 -3.080; H 1.767 -1.355 -2.124; H 3.029 -0.260 0.000; H 1.946 2.209 0.415; H 0.061 2.610 -1.484; C -2.035 -0.564 -0.627; C -2.071 0.034 0.668; C -1.567 1.382 0.717; H -2.277 -1.632 -0.721; H -2.311 0.041 -1.499; H -2.345 -0.527 1.567; H -1.877 2.062 -0.087; H -1.497 1.866 1.696; C 0.409 -0.066 1.916; O 0.658 -0.030 3.042"}}, {"species": "MoCp(allyl)(CO)⁺", "spin": "doublet", "⟨S²⟩_in_ωB97M-V": 0.75, "spins_relaxed": ["doublet", "quartet"], "starts_relaxed": {"by the learned potential": 56, "by DFT": 6}, "in_ωB97X-D3(BJ)": {"parts": [{"part": "Mo", "count": 1, "Hirshfeld_charge_e": 0.54, "Hirshfeld_spin": 0.88}, {"part": "Cp", "count": 1, "distances_Å": {"Mo–C": [2.207, 2.215, 2.3, 2.302, 2.354]}, "Hirshfeld_charge_e": 0.25, "Hirshfeld_spin": 0.07}, {"part": "allyl", "count": 1, "distances_Å": {"Mo–C": [2.227, 2.243, 2.259]}, "Hirshfeld_charge_e": 0.13, "Hirshfeld_spin": 0.04}, {"part": "CO", "count": 1, "distances_Å": {"Mo–C": 2.061}, "Hirshfeld_charge_e": 0.08, "Hirshfeld_spin": 0.01}], "angles_degrees": {"C–Mo–Cp": [109], "C–Mo–allyl": [110], "Cp–Mo–allyl": [137]}, "zero_point_energy_eV": 4.509, "atoms_Å": "Mo 0.000 0.000 0.000; C 0.835 -0.012 -2.143; C 0.571 1.348 -1.844; C 1.350 1.721 -0.719; C 2.109 0.576 -0.302; C 1.800 -0.498 -1.192; H 0.412 -0.573 -2.977; H -0.139 1.988 -2.370; H 1.386 2.714 -0.273; H 2.835 0.546 0.510; H 2.255 -1.489 -1.183; C -0.720 -0.950 1.900; C -0.045 0.247 2.245; C -0.476 1.438 1.633; H -1.814 -0.904 1.779; H -0.342 -1.914 2.251; H 0.918 0.214 2.765; H -1.544 1.537 1.362; H 0.041 2.382 1.814; C -0.732 -1.808 -0.665; O -1.102 -2.811 -1.036"}}, {"species": "MoCp(allyl)(CO)⁻", "spin": "doublet", "⟨S²⟩_in_ωB97M-V": 0.76, "spins_relaxed": ["doublet", "quartet"], "starts_relaxed": {"by the learned potential": 36, "by DFT": 3}, "in_ωB97X-D3(BJ)": {"parts": [{"part": "Mo", "count": 1, "Hirshfeld_charge_e": 0.34, "Hirshfeld_spin": 0.76}, {"part": "Cp", "count": 1, "distances_Å": {"Mo–C": [2.328, 2.342, 2.353, 2.377, 2.399]}, "Hirshfeld_charge_e": -0.4, "Hirshfeld_spin": 0.12}, {"part": "allyl", "count": 1, "distances_Å": {"Mo–C": [2.17, 2.228, 2.234]}, "Hirshfeld_charge_e": -0.54, "Hirshfeld_spin": 0.06}, {"part": "CO", "count": 1, "distances_Å": {"Mo–C": 1.907}, "Hirshfeld_charge_e": -0.4, "Hirshfeld_spin": 0.06}], "angles_degrees": {"C–Mo–Cp": [124], "C–Mo–allyl": [94], "Cp–Mo–allyl": [142]}, "zero_point_energy_eV": 4.402, "atoms_Å": "Mo 0.000 0.000 0.000; C 0.651 0.615 -2.225; C 1.389 -0.536 -1.807; C 2.213 -0.162 -0.705; C 1.965 1.223 -0.424; C 0.991 1.684 -1.353; H -0.078 0.653 -3.035; H 1.349 -1.523 -2.269; H 2.924 -0.803 -0.183; H 2.437 1.814 0.360; H 0.566 2.687 -1.380; C -1.881 -1.111 -0.470; C -2.056 -0.233 0.652; C -1.846 1.175 0.419; H -1.961 -2.192 -0.296; H -2.256 -0.788 -1.454; H -2.268 -0.624 1.653; H -2.250 1.608 -0.510; H -1.927 1.844 1.285; C 0.323 -0.356 1.846; O 0.564 -0.552 2.989"}}], "notes_on_the_results": {"doubts": ["ωB97M-V lies 0.34 eV outside the other functionals' range for MoCp(allyl)(CO) → MoCp(allyl) + CO, so the main value is unsure. In smaller compounds of transition metals where it did so, CCSD(T) usually lay towards the others.", "The triplet of MoCp(allyl)(CO) lies too close to its singlet to be sure of its spin.", "The quartet of Mo(allyl)(CO) lies too close to its doublet to be sure of its spin.", "In the reference determinant of B2GP-PLYP-D3(BJ), Mo(allyl)(CO) is a mixture of spins (⟨S²⟩ is 0.90, against 0.75 for a pure doublet), which makes B2GP-PLYP-D3(BJ) less sure.", "The methods disagree on the spin of Mo(allyl)(CO)⁺: the triplet is lower in r²SCAN-D4 and B2GP-PLYP-D3(BJ), by up to 0.05 eV. The relaxed Mo(allyl)(CO)⁺ is taken as the quintet in every method.", "The methods disagree on the spin of Mo(allyl)(CO)⁻: the quintet is lower in ωB97M-V, by up to 0.03 eV. The relaxed Mo(allyl)(CO)⁻ is taken as the triplet in every method.", "The singlet of Mo(allyl)(CO)⁻ lies too close to its triplet to be sure of its spin.", "In the reference determinant of B2GP-PLYP-D3(BJ), Mo(allyl)(CO)⁻ is a mixture of spins (⟨S²⟩ is 2.20, against 2.00 for a pure triplet), which makes B2GP-PLYP-D3(BJ) less sure.", "The sextet of MoCp(CO) lies too close to its doublet to be sure of its spin.", "In the reference determinant of B2GP-PLYP-D3(BJ), MoCp(CO) is a mixture of spins (⟨S²⟩ is 0.91, against 0.75 for a pure doublet), which makes B2GP-PLYP-D3(BJ) less sure.", "The triplet of MoCp(CO)⁻ lies too close to its quintet to be sure of its spin.", "The methods disagree on the spin of MoCp(CO)⁻: the singlet is lower in B2GP-PLYP-D3(BJ), by up to 0.10 eV. The relaxed MoCp(CO)⁻ is taken as the quintet in every method.", "The methods disagree on the spin of MoCp(allyl): the singlet is lower in B2GP-PLYP-D3(BJ), by up to 0.10 eV. The relaxed MoCp(allyl) is taken as the triplet in every method.", "The methods disagree on the spin of MoCp(allyl)⁺: the doublet is lower in B2GP-PLYP-D3(BJ), by up to 0.11 eV. The relaxed MoCp(allyl)⁺ is taken as the quartet in every method.", "The quartet of MoCp(allyl)⁻ lies too close to its doublet to be sure of its spin."]}, "run_times": ["ωB97X-D3(BJ) relaxations of a neutral species, with its vibrations, and its single points in four functionals and with spin–orbit coupling, and its ions at that structure, its Hartree–Fock orbitals and its dipole in small fields, in PySCF (21 atoms): 1,475 s on 16 vCPUs (Intel Xeon).", "search over the ions' shapes, conformers and spins, with the learned potential OrbMol-v2, 6 runs (8 to 21 atoms): 28 to 407 s each on 4 vCPUs (AMD EPYC, Intel Xeon).", "ωB97X-D3(BJ) relaxations of a cation, with its vibrations, and its single points in four functionals and with spin–orbit coupling, in PySCF (21 atoms): 3,141 s on 16 vCPUs (AMD EPYC).", "ωB97X-D3(BJ) relaxations of an anion, with its vibrations, and its single points in four functionals and with spin–orbit coupling, in PySCF (21 atoms): 3,412 s on 16 vCPUs (AMD EPYC).", "search over shapes, conformers and spins, with the learned potential OrbMol-v2, 3 runs (11 to 19 atoms): 96 to 115 s each on 4 vCPUs (AMD EPYC, Intel Xeon).", "ωB97X-D3(BJ) relaxations of a neutral species, with its vibrations, and its single points in four functionals and with spin–orbit coupling, and its ions at that structure, its Hartree–Fock orbitals and its dipole in small fields, in PySCF, 3 runs (11 to 19 atoms): 1,319 to 2,558 s each on 8 vCPUs (AMD EPYC).", "ωB97X-D3(BJ) relaxations of a cation, with its vibrations, and its single points in four functionals and with spin–orbit coupling, in PySCF, 3 runs (11 to 19 atoms): 1,118 to 1,928 s each on 8 vCPUs (AMD EPYC, Intel Xeon).", "ωB97X-D3(BJ) relaxations of an anion, with its vibrations, and its single points in four functionals and with spin–orbit coupling, in PySCF, 3 runs (11 to 19 atoms): 1,982 to 2,601 s each on 8 vCPUs (AMD EPYC).", "ωB97X-D3(BJ) relaxations of a neutral species, with its vibrations, and its single points in four functionals and with spin–orbit coupling, and its ions at that structure, its Hartree–Fock orbitals and its dipole in small fields, in PySCF, 3 runs (2 to 10 atoms): 21 to 519 s each on 4 vCPUs (AMD EPYC).", "ωB97X-D3(BJ) relaxations of a cation, with its vibrations, and its single points in four functionals and with spin–orbit coupling, in PySCF, 3 runs (2 to 10 atoms): 26 to 537 s each on 4 vCPUs (AMD EPYC).", "ωB97X-D3(BJ) relaxations of an anion, with its vibrations, and its single points in four functionals and with spin–orbit coupling, in PySCF, 2 runs (8 to 10 atoms): 205 to 441 s each on 4 vCPUs (AMD EPYC).", "ωB97X-D3(BJ) relaxations of an anion, in PySCF (2 atoms): 14 s on 4 vCPUs (AMD EPYC)."]}